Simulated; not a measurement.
{"formula": "Pr2O3", "space_group": "P-3m1", "property": "Seebeck coefficient against doping and temperature", "of": {"carriers": "holes"}, "method": {"name": "Boltzmann equation at a constant relaxation time, on HSE06's bands without spin–orbit coupling, as our own script fitted them to its levels and r²SCAN's", "program": "Our DFT code and BoltzTraP2 26.3.1", "known_error": "In our only tests with gaps over 1 eV in r²SCAN, on three oxides and TiCoSb, whose gaps reach 2.2 eV, it fell short of all 14 measured coefficients, typically by a third. Those tests were with spin–orbit coupling."}, "notes": ["BoltzTraP2 interpolated the bands from 227 k-points that symmetry leaves distinct, and misses further points near the edges by about 1 meV.", "Each mass is that of one parabolic band with as many holes and the same conductivity or Seebeck coefficient.", "The values without an axis are for grains of all orientations side by side.", "While one sign of carrier conducts, the coefficient depends on how the relaxation time changes with energy, and not on its length. The second set of values has scattering in proportion to the density of states, which in doped crystals missed measurements by more, nearly always falling short, and sometimes had the wrong sign.", "Doping only moves the Fermi level in the static crystal's bands, which is crude at 10²¹ per cm³. Phonon drag and polarons are left out, and whether the crystal can be so doped or so heated isn't calculated.", "The remaining notes are on the crystal's structure and ground state.", "Pr is calculated as trivalent, with its 4f electrons held in the core, so their moment and levels are left out. Its PAW file is pslibrary's, regenerated with an added f projector that was set by agreement with VASP.", "Pr's filled 4f level can really lie above the anions' bands, and narrow the gap greatly.", "The gap in r²SCAN is usually too narrow, unless a real 4f level lies inside it."], "caution": "Some of these results are doubtful; see the notes after them.", "values": {"net_doping_per_cm3": [1e+18, 1e+19, 1e+20, 1e+21], "seebeck_coefficient_microvolt_per_K": {"300 K": [646, 451, 278, 161], "600 K": [835, 636, 441, 260], "900 K": [897, 698, 500, 306]}, "seebeck_coefficient_with_scattering_by_density_of_states_microvolt_per_K": {"300 K": [495, 299, 120, 19], "600 K": [666, 468, 274, 114], "900 K": [767, 569, 373, 193]}, "seebeck_coefficient_by_axis_microvolt_per_K": {"a": {"300 K": [674, 479, 303, 166], "600 K": [838, 640, 444, 258], "900 K": [897, 699, 501, 306]}, "c": {"300 K": [620, 425, 252, 154], "600 K": [830, 632, 437, 262], "900 K": [896, 698, 500, 307]}}, "conductivity_over_relaxation_time_1e18_per_ohm_m_s": {"300 K": [0.015, 0.15, 1.4, 11], "600 K": [0.0096, 0.096, 0.95, 8.8], "900 K": [0.0079, 0.079, 0.78, 7.6]}, "conductivity_over_relaxation_time_by_axis_1e18_per_ohm_m_s": {"a": {"300 K": [0.011, 0.11, 1.1, 9.5], "600 K": [0.0078, 0.078, 0.78, 7.3], "900 K": [0.0065, 0.065, 0.64, 6.3]}, "c": {"300 K": [0.024, 0.24, 2.1, 14], "600 K": [0.013, 0.13, 1.3, 12], "900 K": [0.011, 0.11, 1.1, 10]}}, "fermi_level_below_the_valence_band_top_eV": {"300 K": [-0.11, -0.05, 0.01, 0.09], "600 K": [-0.33, -0.21, -0.09, 0.04], "900 K": [-0.58, -0.4, -0.22, -0.04]}, "conductivity_mass_in_electron_masses": {"300 K": [1.8, 1.9, 2.0, 2.6], "600 K": [2.9, 2.9, 3.0, 3.2], "900 K": [3.6, 3.6, 3.6, 3.7]}, "seebeck_mass_in_electron_masses": {"300 K": [3.3, 3.3, 4.0, 6.8], "600 K": [7.0, 7.0, 7.2, 7.9], "900 K": [7.6, 7.6, 7.6, 7.7]}, "highest_power_factor_over_relaxation_time_1e10_W_per_m_K2_s": {"300 K": 29, "600 K": 59, "900 K": 71}, "doping_at_that_power_factor_per_cm3": {"300 K": 1e+21, "600 K": 1e+21, "900 K": 1e+21}, "seebeck_coefficient_at_that_power_factor_microvolt_per_K": {"300 K": 161, "600 K": 260, "900 K": 306}, "gap_of_these_bands_eV": 5.18}, "structure": {"cell": {"a": 3.895, "c": 6.086}, "sites": [["Pr", "2d", "1/3", "2/3", 0.2476], ["O", "1a", 0, 0, 0], ["O", "2d", "1/3", "2/3", 0.6453]], "relaxed_in": "r²SCAN", "starting_structure": "a calculated one from the Materials Project"}, "ground_state": {"method": "r²SCAN", "program": "our DFT code", "energy_above_hull_meV_per_atom": 0, "magnetic_order_without_4f_moments": "none"}, "notes_on_the_results": {"notes": ["The bands are r²SCAN's, corrected by a fit to HSE06's own levels at 60 k-points. Near the edges the fit misses a point that is left out of it by about 8 meV, on average.", "The bands have a gap of 5.18 eV, against a gap of 4.17 eV in r²SCAN. The 4f electrons of Pr are held in the core. That leaves out their moments, which would scatter the carriers, and their levels, which may lie in the gap and trap them.", "Within 0.3 eV of their top, the valence bands have maxima at Γ (one valley), at L (3 valleys, 0.14 eV lower) and at a point near k = (0, 0, 0.38) (2 valleys, 0.26 eV lower). Here k is in the reciprocal axes of the conventional cell. Valleys with a barrier of under 15 meV between them count as one.", "These bands leave out spin–orbit coupling, which our DFT code can't give with the PAW files that we made to hold 4f in the core. It would change the coefficient wherever it splits or moves a band's edge. In VASP's r²SCAN, the bands have a gap of 4.17 eV with it, and a gap of 4.18 eV without.", "The highest power factor is sought among the dopings of 10¹⁷ to 10²¹ per cm³ that give the coefficient the carriers' own sign, and leave the Fermi level within 0.5 eV of the gap. At 300, 600 and 900 K it is still rising at one of those limits."]}, "run_times": {"this_property": ["Our DFT code, r²SCAN single point with band energies, 5 runs (5 atoms, 144 k-points): from 4 s (bands at 3 k-points) to 12 s (bands at 189 k-points) on 4 vCPUs (Intel Xeon), summing to 41 s.", "Gaussian-process model of a hybrid's correction to the bands, 3 runs: 1 s each on 4 vCPUs (Intel Xeon), summing to 3 s.", "Our DFT code, HSE06 single point with band energies, 2 runs (5 atoms, 75 k-points, light settings): 2.1 min (bands at 20 k-points) and 2.7 min (bands at 28 k-points) on 16 vCPUs (Intel Xeon).", "BoltzTraP2, band interpolation and Boltzmann transport (5 atoms, 8 bands, 227 irreducible k-points): 7 s on 4 vCPUs (Intel Xeon).", "BoltzTraP2, band interpolation and search for valleys (5 atoms, 8 bands, 227 irreducible k-points): 3 s on 4 vCPUs (Intel Xeon).", "Together these used 80 vCPU-minutes."]}}